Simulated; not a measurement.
{"formula": "BaTiO3", "space_group": "P4mm", "property": "a dopant's or impurity's charge states, levels and formation energy", "of": {"defect": "interstitial Si"}, "series": ["Guests between the atoms in BaTiO3 (P4mm)", "Si between the atoms in different crystals"], "results": {"r²SCAN": {"method": {"name": "r²SCAN supercell at one k-point, searched from several starting structures in PBEsol, corrected for its size, and set against HSE06's band edges, with the energies of the states that are stable or nearly so from a larger supercell of 130 atoms", "program": "VASP 6.6.1 for the supercells and the alignment of the band edges, and our DFT code for the host's permittivities, gap in HSE06 and competing phases, with our own scripts for the search, the relaxations and the size correction", "known_error": "As it's run here, against 10 measured levels of interstitials (all in Si or Ge), this method was 0.08 eV off on average, or 7% of the gap (18% at worst), where guessing mid-gap is 27% off. Any that it didn't find in the gap (2) count as at its edge. That passed our mark. The tests of the method as it's run here weren't blind: the calculation, and our rules for which values count, were refined after results on those cases had been seen, though nothing was fitted to them. Formation energies were checked only for 8 interstitial 3d metals in Si, and were 0.43 eV (16%) from measured ones on average, and mostly too low.", "formation_energies": "They are VASP's, all lowered by 0.60 eV, which is our DFT code's difference from it on single points at a charge of +4, each with its own elements. That is because VASP's PAW files here are lighter. The codes' difference can change with the guest's valence and bonds, so at another charge most of that shift may not apply."}, "values": {"host_band_gap_in_HSE06_eV": 3.31, "stable_charges": [4, 3, 2, 1, 0], "further_charges_may_be_stable": true, "transition_levels": [{"charges": "+4/+3", "rests_on": "a hydrogen-like model with r²SCAN's band mass", "above_valence_band_eV": 3.29, "below_conduction_band_eV": 0.02, "kind": "shallow donor"}, {"charges": "+3/+2", "rests_on": "a hydrogen-like model with r²SCAN's band mass", "above_valence_band_eV": 3.3, "below_conduction_band_eV": 0.01, "kind": "shallow donor"}, {"charges": "+2/+1", "rests_on": "a hydrogen-like model with r²SCAN's band mass", "above_valence_band_eV": 3.3, "below_conduction_band_eV": 0.0, "kind": "shallow donor"}, {"charges": "+1/0", "rests_on": "a hydrogen-like model with r²SCAN's band mass", "above_valence_band_eV": 3.31, "below_conduction_band_eV": 0.0, "kind": "shallow donor"}], "formation_energy_with_fermi_level_at_valence_band_top_eV": {"+4": -7.7, "+3": -4.41, "+2": -1.11, "+1": 2.19, "0": 5.5}, "formation_energy_with_fermi_level_in_mid_gap_eV": -1.09, "growth_for_these_energies": {"favours_the_defect": "most", "chemical_potentials_from_elements_at_0_K_eV": {"Si": -0.39}, "in_equilibrium_with": ["solid Ti₅Si₃O (structure by analogy)", "solid BaSiO₃ from the Materials Project", "solid Ba₂SiO₄ from the Materials Project"]}}, "bader_charges": {"method": "Bader's partition of r²SCAN's density in our DFT code, on VASP's structures and spins, in units of e. They are usually much smaller than formal charges.", "by_the_cell's_charge": {"+4": {"guest": 3.18, "nearest_neighbours": [{"element": "O", "count": 4, "mean_charge": -1.49, "in_the_perfect_crystal": -1.3}]}}}, "second_code": {"method": "Our DFT code repeated the stable states in r²SCAN as single points on VASP's structures and spins, with its own PAW files and its own energies of the elements. It then searched each for a lower electronic state, with the spin free and the atoms held. The structures, the band edges, any change in a larger supercell and any hydrogen-like estimate are taken from the first calculation, so those aren't checked.", "formation_energy_from_the_elements_in_mid_gap": {"dft_eV": -1.48, "difference_as_percent": -68.8}, "search_by_charge": {"+4": "It found no state more than 0.05 eV lower."}}}, "HSE06": {"method": {"name": "HSE06 supercell at one k-point, with the atoms relaxed from where r²SCAN left them after a search in PBEsol, and corrected for its size, with r²SCAN's changes of energy in a larger supercell of 130 atoms", "program": "Our DFT code, after the semilocal runs in VASP 6.6.1, with our own scripts for the search, the relaxations and the size correction", "known_error": "As it's run here, against 9 measured levels of interstitials (all in Si or Ge), this method was 0.13 eV off on average, or 12% of the gap (28% at worst), where guessing mid-gap is 26% off. Any that it didn't find in the gap (2) count as at its edge. That missed our pass mark, since it lacked over a fifth of the levels. It gave no value for 1 more. The tests of the method as it's run here weren't blind: the calculation, and our rules for which values count, were refined after results on those cases had been seen, though nothing was fitted to them."}, "values": {"host_band_gap_eV": 3.35, "stable_charges": [4, 3, 2, 1, 0], "further_charges_may_be_stable": true, "transition_levels": [{"charges": "+4/+3", "rests_on": "a hydrogen-like model with r²SCAN's band mass", "above_valence_band_eV": 3.33, "below_conduction_band_eV": 0.02, "kind": "shallow donor"}, {"charges": "+3/+2", "rests_on": "a hydrogen-like model with r²SCAN's band mass", "above_valence_band_eV": 3.35, "below_conduction_band_eV": 0.0, "kind": "shallow donor"}, {"charges": "+2/+1", "rests_on": "a hydrogen-like model with r²SCAN's band mass", "above_valence_band_eV": 3.35, "below_conduction_band_eV": 0.0, "kind": "shallow donor"}, {"charges": "+1/0", "rests_on": "a hydrogen-like model with r²SCAN's band mass", "above_valence_band_eV": 3.35, "below_conduction_band_eV": 0.0, "kind": "shallow donor"}]}}, "DD-RSH-CAM": {"method": {"name": "DD-RSH-CAM supercell at one k-point, with the atoms relaxed from where r²SCAN left them after a search in PBEsol, and corrected for its size, with r²SCAN's changes of energy in a larger supercell of 130 atoms", "program": "Our DFT code, after the semilocal runs in VASP 6.6.1, with our own scripts for the search, the relaxations and the size correction", "known_error": "As it's run here, against 9 measured levels of interstitials (all in Si or Ge), this method was 0.23 eV off on average, or 20% of the gap (54% at worst), and mostly too high, where guessing mid-gap is 26% off. Any that it didn't find in the gap (2) count as at its edge. That missed our pass mark, since it lacked over a fifth of the levels. It gave no value for 1 more. The tests of the method as it's run here weren't blind: the calculation, and our rules for which values count, were refined after results on those cases had been seen, though nothing was fitted to them."}, "values": {"host_band_gap_eV": 4.31, "stable_charges": null, "transition_levels": [{"charges": "+4/+3", "above_valence_band_eV": 4.27, "below_conduction_band_eV": 0.04}, {"charges": "+3/+2", "above_valence_band_eV": null, "below_conduction_band_eV": null}, {"charges": "+2/+1", "above_valence_band_eV": null, "below_conduction_band_eV": null}, {"charges": "+1/0", "above_valence_band_eV": null, "below_conduction_band_eV": null}]}}}, "formation_energy_from_the_elements_in_mid_gap": {"about": "The guest comes from its element at 0 K, and any atom that it replaces returns to its own, so no compound limits their chemical potentials. The Fermi level is in the middle of HSE06's gap, and each method has its own lowest charge there. The elements have r²SCAN's structures and magnetic orders in each method, but for weak moments and moves worth under 0.05 eV, and any change that r²SCAN found in a larger supercell is added in each. Unless it's noted otherwise, the r²SCAN and rev-vdW-DF2 values are VASP's, shifted by our DFT code's difference from it on single points in r²SCAN. The HSE06 value comes from the same code and supercells as its levels, with no dispersion forces. The rev-vdW-DF2 value comes from single points in VASP on r²SCAN's structures and spins, at each charge within 0.5 eV of the lowest in r²SCAN. HSE06's and rev-vdW-DF2's formation energies haven't been checked against measurements. The shift of VASP's values is 0.60 eV downwards.", "r²SCAN": {"program": "VASP, shifted towards our DFT code", "charge": 4, "energy_eV": -1.48}, "HSE06": {"program": "our DFT code", "charge": 4, "energy_eV": -1.67, "by_charge_with_fermi_level_at_valence_band_top_eV": {"+4": -8.37}}, "rev-vdW-DF2": {"program": "VASP, shifted towards our DFT code", "charge": 4, "energy_eV": -1.07}, "agreement": {"on_the_sign": "they agree", "spread_eV": 0.6, "spread_as_percent_of_the_mean_size": 43}}, "explaining_quantities": {"about": "These are for the first supercell, and the charges that came out stable, except those whose energy is only an estimate. Each functional relaxes from the last one's structure, and stops once it's predicted to gain under 8 meV more (16 in r²SCAN, after its first step), so distances may be a few hundredths of an Å off its own minimum, or still the last one's. One k-point can split bonds that should be equal, by as much as 6% for a soft centre in a narrow gap, and so a splitting of that size doesn't show a real distortion. A guest's move off its site may be false too. Orbitals are Kohn–Sham ones at the supercell's one k-point, which misses the band edges, and count from that functional's own valence-band top with no correction for the cell's charge, so they aren't transition levels. The nearest atoms needn't all be bonded.", "host_band_edges_on_r²SCAN's_structure_with_the_mean_potentials_aligned": {"r²SCAN": {"valence_band_top_eV": 0.0, "conduction_band_bottom_eV": 2.18}, "HSE06": {"valence_band_top_eV": -0.72, "conduction_band_bottom_eV": 2.58}}, "r²SCAN": {"moments_and_shares": "within VASP's atomic spheres", "by_charge": {"+4": {"nearest_atoms_Å": {"O": [1.67, 1.67, 1.67, 1.67]}, "largest_move_of_a_host_atom_Å": 0.62, "the_cell's_moment_μB": 0, "highest_filled_orbital": {"eV": -0.48, "percent_on_the_guest": 0}, "lowest_empty_orbital": {"eV": 2.43, "percent_on_the_guest": 0}}}}, "HSE06": {"moments_and_shares": "Hirshfeld's and Voronoi's, in our DFT code", "by_charge": {"+4": {"nearest_atoms_Å": {"O": [1.67, 1.67, 1.68, 1.68]}, "largest_move_of_a_host_atom_Å": 0.65, "the_cell's_moment_μB": 0, "highest_filled_orbital": {"eV": -0.52, "percent_on_the_guest": 0}, "lowest_empty_orbital": {"eV": 3.68, "percent_on_the_guest": 0}}}}, "DD-RSH-CAM": {"moments_and_shares": "Hirshfeld's and Voronoi's, in our DFT code", "by_charge": {"+4": {"is_settled": false, "nearest_atoms_Å": {"O": [1.66, 1.66, 1.67, 1.67]}, "largest_move_of_a_host_atom_Å": 0.66, "the_cell's_moment_μB": 0, "highest_filled_orbital": {"eV": -0.52, "percent_on_the_guest": 0}, "lowest_empty_orbital": {"eV": 4.66, "percent_on_the_guest": 0}}, "+3": {"is_settled": false, "nearest_atoms_Å": {"O": [1.66, 1.66, 1.66, 1.66]}, "largest_move_of_a_host_atom_Å": 0.67, "the_cell's_moment_μB": 1, "moment_on_the_guest_μB": 0.0, "highest_filled_orbital": {"eV": 1.67, "percent_on_the_guest": 0}, "lowest_empty_orbital": {"eV": 4.6, "percent_on_the_guest": 0}}}}}, "structure": {"host": {"relaxed_in": "r²SCAN", "relaxed_by": "our DFT code", "cell": {"a": 3.972, "c": 4.113}, "sites": [["Ba", "1a", 0, 0, 0], ["Ti", "1b", 0.5, 0.5, 0.4818], ["O", "1b", 0.5, 0.5, 0.0394], ["O", "2c", 0.5, 0, 0.5223]], "starting_structure": "a measured one from the Crystallography Open Database"}, "defect_in_r²SCAN": {"supercell_vectors_Å": [[-3.972, -7.944, -4.113], [3.972, -7.944, 4.113], [-7.944, 3.972, 4.113]], "the_16_nearest_atoms_from_the_guest_by_charge_Å": {"+4": [["O", 0.0, 1.67, 0.02], ["O", 0.0, -1.67, 0.0], ["O", 1.67, 0.0, 0.02], ["O", -1.67, 0.0, 0.01], ["Ba", 0.01, 0.02, 2.59], ["Ba", -0.03, -0.02, -2.63], ["Ti", 2.07, 2.08, -0.19], ["Ti", 2.08, -2.08, -0.21], ["Ti", -2.09, -2.08, -0.19], ["Ti", -2.09, 2.08, -0.19], ["O", 1.94, 1.95, -2.0], ["O", -1.97, 1.98, -2.0], ["O", 1.97, -1.97, -2.02], ["O", -1.97, -1.97, -2.01], ["O", -1.95, -1.94, 2.12], ["O", 1.97, -1.97, 2.17]]}}}, "notes": {"on all the methods": ["By its imaginary polar vibration the perfect crystal would distort at 0 K, and these numbers are for the undistorted form.", "Charges from +4 to 0 were calculated, in a supercell of 60 atoms whose images lie 9.8 Å apart. There, at one mean-value k-point, away from Γ, VASP relaxed 39 defect structures with PBEsol, and then, with r²SCAN, the best at each charge that the defect held. A relaxation stops, often at its first step in the second functional, once it is predicted to gain under 4 meV more in the first or 8 meV in the second (16 after its first step), and that gain is counted. One that runs out of steps may have up to 50 meV left. The size correction (after Kumagai and Oba) uses a static permittivity taken as 21 to over 200 by axis. In our DFT code's perturbation theory with r²SCAN a polar vibration is imaginary, at 130i cm⁻¹, so the crystal has no static permittivity of its own, and that vibration is taken as real and very soft. Of the structures in PBEsol, 12 began from random places, at a charge of +4. Where PBEsol left other forms near the best there, the lowest few were relaxed in r²SCAN too. Last, three in PBEsol began from the best structure of a nearby charge. That stage found no clearly lower state that is counted.", "Only its likeliest places and some random ones were calculated, so a lower one may have been missed.", "A guest that takes a host atom's site, and leaves that atom between the others, can count as this defect too, but the search often misses such forms. The values aren't compared with those of the two as separate defects, which may cost less.", "Only the nearest neighbours are listed, so longer bonds may be left out.", "Every value leaves out spin–orbit coupling, which in r²SCAN hardly changes the host's gap.", "The host was relaxed with its symmetry kept. On a coarser k-mesh that both codes took, VASP's gap with the supercell's PAW files differs from our DFT code's in HSE06 by −0.095 eV (−2.9%), and in DD-RSH-CAM by −0.104 eV (−2.4%). The conduction-band bottom is set by our DFT code's gap, so depths below it from VASP's cells would change by as much against VASP's own.", "DD-RSH-CAM's share of exact exchange comes from the electronic permittivity in r²SCAN, and wasn't made self-consistent. Fitted to the screening in the random-phase approximation on r²SCAN's bands, its inverse range is 1.45 Å⁻¹.", "The search can still miss a lower structure. In 91 settled defects of a random sample, twelve further random starting structures at each charge that they held lowered the least energy at some Fermi level by over 0.1 eV in 11, in r²SCAN's first supercell. The median of those falls was 0.4 eV (17% of the gap), and the largest 1.9 eV. Counting unstable charges too, 27 of 424 states fell by over 0.1 eV. This record's values include no such further random structures.", "To scale any error here, 0.1 eV is 3% of this crystal's gap in HSE06. The tests and other runs of ours that the methods' notes cite mostly used earlier builds of the programs."], "on r²SCAN": ["Aligned by the mean electrostatic potential, HSE06's valence-band top lies 0.73 eV below r²SCAN's, and its conduction-band bottom 0.40 eV above r²SCAN's, whose gap is 2.18 eV with the supercell's settings. Unless it is said below, a deep level stays put while those edges move, so its depth changes by that edge's shift.", "With r²SCAN, VASP also relaxed the states that are stable or nearly so in a larger supercell, of 130 atoms whose images lie 12.6 Å apart, and corrected them likewise. That changed their energies by −0.01 eV at +4. The results include those changes, while the structures are the first cell's. Any other charge takes the change of the nearest one that was repeated. Counting from the valence-band top, the first cell alone gave (+4/+3) shallow, about 0.016 eV from the conduction-band bottom by a hydrogen-like model; (+3/+2) shallow, under 0.01 eV from the conduction-band bottom by a hydrogen-like model; (+2/+1) shallow, under 0.01 eV from the conduction-band bottom by a hydrogen-like model; (+1/0) shallow, under 0.01 eV from the conduction-band bottom by a hydrogen-like model.", "The level (+4/+3) is shallow: no deeper state of its electron was found by a search that began in PBEsol, and a hydrogen-like model with a calculated band mass of 0.67 free-electron masses binds it by roughly 0.016 eV. The level (+3/+2) is shallow: no deeper state of its electron was found by a search that began in PBEsol, and a hydrogen-like model with a calculated band mass of 0.67 free-electron masses binds it by under 0.01 eV. The level (+2/+1) is shallow: no deeper state of its electron was found by a search that began in PBEsol, and a hydrogen-like model with a calculated band mass of 0.67 free-electron masses binds it by under 0.01 eV. The level (+1/0) is shallow: no deeper state of its electron was found by a search that began in PBEsol, and a hydrogen-like model with a calculated band mass of 0.67 free-electron masses binds it by under 0.01 eV.", "At a charge of +4, it has 4 O at 1.67 Å.", "At a charge of +2 it or the atoms near it can rearrange, but the best such structure that was found misses being stable by 0.77 eV where it comes nearest: it has 3 O at 1.67 Å, and one Ba atom has moved 0.8 Å away from it.", "From its element at 0 K, whatever else that would form, it costs 0.39 eV less.", "No run was made at a negative charge, since the search stops where PBEsol shows no level of the defect's own for more electrons, so such a state isn't ruled out.", "O₂ is taken as no richer than at 1000 K and 1 bar, and all else is at 0 K. With the Fermi level less than 1.93 eV above the valence-band top its energy is below zero, so it would form until it had pushed the Fermi level back.", "In such a compound of Ti, HSE06's gap may be too wide as well as too narrow, and the levels' depths err with it. The edges' error also passes into the formation energies of charged states, and of those with a shallow or localised carrier.", "The chemical potentials rest on energies at 0 K in r²SCAN, by our DFT code, of the elements, the host and any competing phases, each relaxed within its symmetry and searched for lower magnetic states in small cells. Those phases were picked from lists of known and predicted crystals by earlier calculations and learned potentials' estimates, so one may have been missed. Unmeasured cells that seem to be only the host with a little of the guest weren't counted.", "The potentials depend on a compound of which our lists have no measured structure. If it isn't really so stable, the defect would usually cost less."], "on HSE06": ["Our DFT code then relaxed the perfect cell and four of the defect's structures in HSE06, on the same lattice. The perfect cell's atoms moved by up to 0.03 Å, which gained 0.16 eV, and the defect's structures were given the same moves beforehand. The valence-band top and the gap of 3.35 eV are HSE06's by our DFT code for the crystal's own cell, whose atoms were relaxed likewise, but on a k-mesh and with its symmetry kept. That widened the gap by 0.04 eV.", "At each structure's end our DFT code searched for a lower electronic state, with the net spin free. The atoms were held in that search, so it can miss a state that is lower only once they have moved. For the states that count it found none more than 0.03 eV lower.", "With r²SCAN, VASP also relaxed the states that are stable or nearly so in a larger supercell, of 130 atoms whose images lie 12.6 Å apart, and corrected them likewise. That changed their energies by −0.01 eV at +4. HSE06 wasn't run in that cell, and its energies at those charges are given the same changes. Any other charge takes the change of the nearest one that was repeated.", "As the Fermi level rises through the gap, the defect's charge goes from +4 to +3, then +2, then +1, then 0. (+4/+3) is shallow: no deeper state of its electron was found, and a hydrogen-like model with a calculated band mass of 0.67 free-electron masses binds it by roughly 0.016 eV. (+3/+2) is shallow: no deeper state of its electron was found, and a hydrogen-like model with a calculated band mass of 0.67 free-electron masses binds it by under 0.01 eV. (+2/+1) is shallow: no deeper state of its electron was found, and a hydrogen-like model with a calculated band mass of 0.67 free-electron masses binds it by under 0.01 eV. (+1/0) is shallow: no deeper state of its electron was found, and a hydrogen-like model with a calculated band mass of 0.67 free-electron masses binds it by under 0.01 eV. No negative state was found to be stable in the gap.", "Counting from the valence-band top, the study from r²SCAN's energies, in HSE06's gap of 3.31 eV on r²SCAN's structure, has (+4/+3) shallow, about 0.016 eV from the conduction-band bottom by a hydrogen-like model; (+3/+2) shallow, under 0.01 eV from the conduction-band bottom by a hydrogen-like model; (+2/+1) shallow, under 0.01 eV from the conduction-band bottom by a hydrogen-like model; (+1/0) shallow, under 0.01 eV from the conduction-band bottom by a hydrogen-like model.", "At a charge of +4, it has 4 O at 1.68 Å.", "The defect's own relaxation in HSE06 gained 0.04 eV at +4, 0.22 eV at +3 and 0.13 eV at +2.", "No run was made at a negative charge, since the search stops where PBEsol shows no level of the defect's own for more electrons, so such a state isn't ruled out.", "A shallow level's depth isn't the hybrid's own, since the model takes the mass and permittivity that the study in r²SCAN used. In such a compound of Ti, HSE06's gap may be too wide as well as too narrow, and the levels' depths err with it."], "on DD-RSH-CAM": ["Our DFT code then relaxed the perfect cell and four of the defect's structures in DD-RSH-CAM, on the same lattice. The perfect cell's atoms moved by up to 0.04 Å, which gained 0.24 eV, and the defect's structures were given the same moves beforehand. The valence-band top and the gap of 4.31 eV are DD-RSH-CAM's by our DFT code for the crystal's own cell, whose atoms were relaxed likewise, but on a k-mesh and with its symmetry kept. That widened the gap by 0.05 eV. DD-RSH-CAM's share of exact exchange falls from 100% at short range to 18% at long range, which is the inverse of the crystal's electronic permittivity, and is half way between at 0.3 Å. Where a band edge is made of d levels whose shell isn't full, DD-RSH-CAM's gap can be far too wide: by 1 to 3 eV in the monoxides from MnO to NiO (Liu et al., 2020, J. Phys.: Condens. Matter 32, 015502). In our tests it is 0.7 eV too wide in TiO₂, whose shell is empty, and in LiCoO₂, whose cobalt has no moment, it is 6.5 eV where HSE06 gives 4.2.", "At each structure's end our DFT code searched for a lower electronic state, with the net spin free. The atoms were held in that search, so it can miss a state that is lower only once they have moved. For the states that count it found none more than 0.03 eV lower.", "With r²SCAN, VASP also relaxed the states that are stable or nearly so in a larger supercell, of 130 atoms whose images lie 12.6 Å apart, and corrected them likewise. That changed their energies by −0.01 eV at +4. DD-RSH-CAM wasn't run in that cell, and its energies at those charges are given the same changes. Any other charge takes the change of the nearest one that was repeated.", "As the Fermi level rises through the gap, the defect's charge seems to go from +4 to +3, then +2, then +1, then 0. (+4/+3) lies 4.27 eV above the valence-band top and 0.04 eV below the conduction-band bottom. (+3/+2) isn't settled: at a charge of +2, a further electron may well be held like the one before it, but this method can't show by how much. (+2/+1) isn't settled: at a charge of +2, a further electron may well be held like the one before it, but this method can't show by how much. (+1/0) isn't settled: at a charge of +1, a further electron may well be held like the one before it, but this method can't show by how much. It isn't known whether the defect can turn negative.", "Counting from the valence-band top, the study from r²SCAN's energies, in HSE06's gap of 3.3 eV, has (+4/+3) shallow, about 0.016 eV from the conduction-band bottom by a hydrogen-like model; (+3/+2) shallow, under 0.01 eV from the conduction-band bottom by a hydrogen-like model; (+2/+1) shallow, under 0.01 eV from the conduction-band bottom by a hydrogen-like model; (+1/0) shallow, under 0.01 eV from the conduction-band bottom by a hydrogen-like model.", "At a charge of +3, with one unpaired electron and 81% of the atoms' spin on one Ti, it has 4 O at 1.66 Å. At a charge of +4, it has 4 O at 1.66 Å.", "At a charge of +2 it can rearrange, but the best such structure that was found misses being stable by 0.06 eV where it comes nearest: it has 3 O at 1.68 Å, and one Ba atom has moved 0.9 Å away from it.", "The defect's own relaxation in DD-RSH-CAM gained 0.08 eV at +4, 0.68 eV at +3 and 0.22 eV at +2.", "These further numbers aren't settled. By DD-RSH-CAM's own states, at +4, +3 and +2, (+3/+2) lies 0.05 eV inside the conduction band."]}, "run_times": ["HSE06 single point, with a search for lower states, in our DFT code (60 atoms): 219 s on 8 vCPUs (AMD EPYC).", "HSE06 relaxation, with a search for lower states, in our DFT code, 5 runs (60 to 61 atoms): 163 to 1,369 s each on 8 vCPUs (AMD EPYC).", "HSE06 band edges of the host in our DFT code (5 atoms): 8 s on 16 vCPUs (AMD EPYC).", "HSE06 relaxation of the host's own cell in our DFT code (5 atoms): 14 s on 8 vCPUs (AMD EPYC).", "HSE06 band edges of the host in our DFT code (5 atoms): 40 s on 8 vCPUs (Intel Xeon).", "DD-RSH-CAM single point, with a search for lower states, in our DFT code (60 atoms): 339 s on 8 vCPUs (AMD EPYC).", "DD-RSH-CAM relaxation, with a search for lower states, in our DFT code, 5 runs (60 to 61 atoms): 299 to 2,301 s each on 8 vCPUs (AMD EPYC, Intel Xeon).", "DD-RSH-CAM band edges of the host in our DFT code (5 atoms): 9 s on 16 vCPUs (AMD EPYC).", "DD-RSH-CAM relaxation of the host's own cell in our DFT code (5 atoms): 21 s on 8 vCPUs (AMD EPYC).", "DD-RSH-CAM band edges of the host in our DFT code (5 atoms): 21 s on 8 vCPUs (AMD EPYC).", "HSE06 single point of a reference in our DFT code (2 atoms): 11 s on 8 vCPUs (AMD EPYC).", "r²SCAN single point, with a search for lower states, in our DFT code, 2 runs (60 to 61 atoms): 29 to 33 s each on 8 vCPUs (AMD EPYC).", "r²SCAN single point of a reference in our DFT code (2 atoms): 3 s on 8 vCPUs (AMD EPYC)."]}